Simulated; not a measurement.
{"formula": "LiNiAmF6", "space_group": "P-31c", "property": "effective masses", "method": {"name": "r²SCAN+U without spin–orbit coupling or phonons, as the bare bands' conductivity masses, averaged over each edge's carriers at 300 K", "program": "The DFT code and BoltzTraP2 26.3.1"}, "notes": ["A carrier's mass is the harmonic mean over directions.", "The distance to the next band is the least at one k-point, among the states within 0.1 eV of the edge.", "The masses are averaged over magnetic domains.", "A density-of-states mass is that of one band with both spins which would hold as many carriers.", "The moments are held in their order, which a real crystal may have lost at 300 K. Another order, even of nearly the same energy, can halve or double a heavy mass.", "Values are capped at 50 mₑ. A heavier mass is only rough, and the interpolation's noise can make it far too light.", "These masses can depend strongly on the U, and with the same U two codes differed by a quarter in one of our tests. Real carriers in such a crystal may hop as small polarons, which are left out.", "In reality an actinide's 5f bands are much changed by spin–orbit coupling and by correlation, which are left out, so the figures for any edge that is made of them are only a rough guide.", "The remaining notes are on the crystal's structure and ground state.", "Nearly all the compounds of Am from which the hull is built are copies of like elements' compounds, so a missing competing phase is likelier than usual.", "A partly filled 5f shell has several states in r²SCAN, and a calculation can end in one that is up to 0.1 eV per atom above the lowest, with another gap and another ranking of the magnetic orders. In our tests against measurement, r²SCAN bound trivalent americium too weakly, by about 0.8 eV for each Am atom, and tetravalent by 0.4. So it can make americium divalent where it really isn't.", "The ground state's moments on americium are the spins alone, without the orbital moments that spin–orbit coupling brings. In trivalent americium, the usual kind, the orbital moment cancels the spin, so americium may really have no moment.", "r²SCAN puts the filled 5f levels of americium too high and the empty ones too low, so the real gap may be much wider than r²SCAN's, as it was by 1.5 to 2 eV in our tests of three dioxides.", "The ground state's two gaps alone don't show whether spin–orbit coupling has inverted the bands.", "With spin–orbit coupling a gap in r²SCAN+U is usually too narrow, unless the bands are inverted, so it needn't be nearer the real one than the gap without.", "r²SCAN+U can choose the wrong magnetic order, or give one to a crystal that really has none."], "caution": "Some of these results are doubtful; see the notes after them.", "structure": {"cell": {"a": 5.138, "c": 10.124}, "sites": [["Li", "2c", "1/3", "2/3", 0.25], ["Ni", "2d", "2/3", "1/3", 0.25], ["Am", "2b", 0, 0, 0], ["F", "12i", 0.0021, 0.3564, 0.6386]], "relaxed_in": "r²SCAN+U (U = 2.4 eV on Ni)", "starting_structure": "a guess, made by putting other elements into another crystal's structure, with its cell estimated from like compounds, by learned potentials and a fit to DFT's volumes"}, "values": {"electron_mass_mₑ": 47, "electron_masses_by_direction_mₑ": {"in the ab plane": 46, "along c": 48}, "electron_density_of_states_mass_mₑ": 16, "effective_density_of_conduction_states_at_300_K_per_cm3": 1.6e+21, "conduction_bottom_at": "Γ", "distance_to_the_next_conduction_band_of_its_spin_eV": 0.0, "distance_to_the_conduction_bottom_of_the_other_spin_eV": 2.63, "hole_mass_mₑ": "over 50", "hole_masses_by_direction_mₑ": {"in the ab plane": "over 50", "along c": "over 50"}, "hole_density_of_states_mass_mₑ": 23, "effective_density_of_valence_states_at_300_K_per_cm3": 2.7e+21, "valence_top_at": "M", "distance_to_the_next_valence_band_of_its_spin_eV": 0.0, "distance_to_the_valence_top_of_the_other_spin_eV": 2.38}, "ground_state": {"method": "r²SCAN+U", "program": "dft", "energy_above_hull_meV_per_atom": 58, "magnetic_order": "ferrimagnetic", "kind_of_order_is_decided_in_this_method": false}, "notes_on_the_results": {"notes": ["Holes, whose edge lies at M: 120 mₑ in the ab plane and 79 along c, with a harmonic mean of 100. Their density-of-states mass, that of one band with both spins which would hold as many carriers as all their valleys do, is 22.7 mₑ. At the edge's own wavevector, the next band of its spin lies 0.05 eV lower. Among the states within 0.1 eV of the edge, that vertical distance falls to zero. The other spin's edge lies about 2.38 eV lower.", "The gap of these bands, 0.81 eV, is well under HSE06's, 3.64, so their edges may be other states than the real ones, or have other shapes.", "A check of the slopes at some points suggests that the interpolation makes the electrons about 13% too heavy.", "A check of the slopes at some points suggests that the interpolation makes the holes about 12% too heavy.", "The remaining notes are on the crystal's structure and ground state.", "The magnetic order is undecided, since the lowest states are too close to rank with confidence.", "The gap depends on the order: in r²SCAN+U and on the same k-points, another state, with opposed spins and no net moment, has a gap that is 0.07 eV wider.", "A distortion to a lower symmetry strains the crystal by up to 2.3% and shifts atoms by up to 0.05 Å, which is averaged out in the structure that is given."], "on_the_method": {"known_error": "We have no test on magnets or on bands as narrow as its electrons' and holes', whose masses depend strongly on the functional and the U, and whose real carriers often hop as small polarons."}}, "run_times": {"this_property": ["r²SCAN+U single point with band energies, 5 runs (18 atoms, 160 k-points, spin-polarised): from 70 s (bands at 1 k-point) to 2.8 min (bands at 320 k-points) on 16 vCPUs (Intel Xeon), summing to 8.9 min.", "BoltzTraP2, band interpolation and Boltzmann transport (18 atoms, 8 bands, 90 irreducible k-points): 4 s on 4 vCPUs (AMD EPYC).", "Together these used 2.4 vCPU-hours."]}}